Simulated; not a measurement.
{"formula": "Zn2GeSiN4", "space_group": "P2_1", "property": "self-trapping of a carrier as a small polaron", "of": {"carrier": "electron"}, "method": {"name": "r²SCAN supercell at one k-point, searched from several distortions in PBEsol, with the carrier's self-interaction avoided by taking its energy from an orbital of the distorted, neutral cell and its forces from a run with a twentieth of it", "program": "VASP 6.6.1, with our DFT code for the permittivities", "known_error": "In 34 cases in oxides and halides, of which only three were free holes, it agreed with measurement on whether a carrier traps itself."}, "notes": ["A starting distortion around a single atom was calculated for Ge and Zn, and for no other element.", "Only a few of the crystal's bonds and sites were distorted, so a trap elsewhere isn't ruled out.", "The remaining notes are on the crystal's structure and ground state.", "The gap in r²SCAN is typically 20 to 30% too narrow, by our tests."], "structure": {"cell": {"a": 5.343, "b": 5.098, "c": 6.342, "beta": 90.25}, "sites": [["Zn", "2a", 0.0787, 0, 0.3721], ["Zn", "2a", 0.4106, 0.5009, 0.8788], ["Ge", "2a", 0.4245, 0.503, 0.3704], ["Si", "2a", 0.0742, -0.0011, 0.8786], ["N", "2a", 0.0573, 0.3423, 0.9035], ["N", "2a", 0.091, 0.4007, 0.3482], ["N", "2a", 0.3864, 0.8991, 0.8603], ["N", "2a", 0.4361, 0.8653, 0.3879]], "relaxed_in": "r²SCAN", "starting_structure": "a calculated one from the Materials Project"}, "values": {"trapping_energy_eV": 0.0}, "ground_state": {"method": "r²SCAN", "program": "our DFT code", "energy_above_hull_meV_per_atom": 6, "magnetic_order": "none"}, "notes_on_the_results": {"notes": ["The supercell has 64 atoms, and its images lie 9.7 Å apart. In that cell, at one mean-value k-point, away from Γ, VASP relaxed four starting distortions with PBEsol, in which none bound the electron, and then the likeliest of them with r²SCAN. In r²SCAN, at that k-point, the undistorted cell's lowest empty orbital is 64% on N, 20% on Zn and 14% on Ge, counting only what lies within spheres about the atoms, which would miss much of it if it is s-like.", "No self-trapped electron was found. From the likeliest starting structure it spread too far to count as localised in both functionals, even when the forces that it exerts on the atoms were artificially increased. So the trapping energy is given as 0. A large polaron, wider than the cell, isn't ruled out."]}, "run_times": {"this_property": ["Our DFT code, r²SCAN single point (16 atoms, 54 k-points): 17 s on 4 vCPUs (Intel Xeon Platinum 8259CL).", "Our DFT code, r²SCAN DFPT Γ-point phonons, permittivity and Born charges with their ground state (16 atoms, 54 k-points, further k-points of its own for the field's response): 1.7 min on 4 vCPUs (Intel Xeon 6975P-C)."]}}